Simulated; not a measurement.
{"step": "Mo(N(CH3)2)4* → Mo(CH3NCH2)(N(CH3)2)3* + H*", "covered_by": "H*, 18 in the cell, or 10.8 a nm²", "face": "Mo(321)", "about": "Part of a network of reactions for the thermal atomic layer deposition of Mo on itself. The slab was cut from the crystal at rev-vdW-DF2's lattice (a = 3.149 Å), and is 8.2 Å thick, with its lowest 45% of atoms held. It has narrow (110) terraces, between close-packed steps. In rev-vdW-DF2's tests of this slab with Cl, CO and an adatom, a finer k-mesh than the energies' moved an energy of adsorption by up to 0.02 eV (0.9%), a wider cell (where the site was the same) by 0.010 eV (0.5%), and more held layers by 0.007 eV (0.4%), where the percentages are of those energies' mean size.", "method": "Plane-wave PAW DFT in our DFT code. rev-vdW-DF2 made the structures and vibrations, from starts that learned potentials proposed, and r²SCAN+rVV10, optB88-vdW and RPBE are single points on those structures. optB88-vdW is close kin to rev-vdW-DF2, so their agreement shows little. RPBE has no dispersion, so it binds large fragments too weakly, to the slab and to each other. A star marks what is adsorbed. Energies are electronic, with no zero-point energy unless they say so. PET-MAD ran with D3 dispersion. The slab is Mo99, with its lowest 45 atoms held, in a cell of 1.67 nm² by 27.5 Å, with a dipole correction. Its k-mesh is 2×2 shifted for structures and 2×2 shifted for energies, which are extrapolated from a Gaussian smearing of 0.2 eV. Each energy had a search for lower electronic states. rev-vdW-DF2's also tested for a magnet, and the other methods have spin only where it found one. In a bond or a structure the slab's atoms are marked (s) and the layer's (l), and z is from the slab's highest atom under the layer alone. Atoms count as bonded within 1.22 times the sum of their covalent radii plus 0.1 Å, and hollows of different stacking aren't told apart. Wavenumbers are with the slab held still, so by the reduced mass the stretch of a bond to one of its atoms is too low, by up to about half where that atom is much the lighter. The layer is held still too, so the stretch of a heavy atom's bond to one of its light atoms can be several times too low. The layer's copies are spectators, and whatever the equation names is added to them. Every structure has that same count, which stay whole on the slab but are arranged anew, and its energy is taken against the layer alone, as its own search arranged it, which needn't be the lowest way. What is added can squeeze the spectators into the rest of a small cell, which can cost more than on a wide face at this coverage. Only a metal atom that is added, bare or in a complex, may bond to spectators, and not if one of its ligands is their like. Any other bond to one counts as another species, and so as another step. Whether such a layer would form, or last at a process's temperature, isn't tested here. Each reactant and product is at its lowest found, in a cell of its own with the whole layer. But Mo(N(CH3)2)4* was sought by landing the free molecule, so a lower form may lie behind a barrier. A path may pass through such a form, and the values still count from the given one.", "the_layer_alone_in_rev-vdW-DF2": {"copies_by_their_bonds": {"H to 2 Mo": 9, "H to 3 Mo": 9}}, "search": "The learned potential PET-MAD began 18 scans and 40 guesses with the bonds half made, tried tops in 64 further arrangements of the spectators, and refined the lowest. A further search put DFT's top on the clean face among the spectators. DFT tried only the lowest few paths, and a lower one may exist. Moves between sites, of the spectators too, are taken to be faster than the step.", "known_errors": ["Against 15 barriers of small molecules on Ru, Rh, Ir and NiAl, derived from measurements (three are those of functionals that match molecular beams, one of them RPBE), the mean absolute error was 0.41 eV (46% of the mean size) in rev-vdW-DF2, 0.50 (55%) in r²SCAN+rVV10, 0.35 (39%) in optB88-vdW and 0.16 (18%) in RPBE. On average rev-vdW-DF2 put the 7 from the gas 0.56 eV (77%) too low, the 5 splittings on the surface 0.29 eV (31%) too low and the 3 recombinations 0.28 eV (22%) too high. In rev-vdW-DF2, 29 differences between them of over 0.2 eV (0.87 on average) were 58% off, and 86% had the right sign. So rev-vdW-DF2 missed our pass mark (0.2 eV and 25%, with differences under 50% off and 85% right in sign). RPBE met it. Trends between faces are barely tested. No measured case had a halogen, a precursor or a large ligand, or was on Mo or a silicide.", "In all 26 whole reactions that were checked against tabulated enthalpies (of metal halides, carbonyls and RuO₄), all four methods put the way from the gaseous precursor to the film too far uphill, by a mean 1.6 to 1.9 eV a molecule (47% to 57% of the mean size). Their spread doesn't show this error, and how it's shared among the steps is unknown.", "That check is of clean faces. Among spectators only two values were checked, water's binding among O on Ru and CO's barrier to burning among O on Rh (with 0.44 of a layer, against the measured 0.5), and the mean absolute error was 0.18 eV (20% of the mean size) in rev-vdW-DF2, 0.33 (37%) in r²SCAN+rVV10, 0.18 (21%) in optB88-vdW and 0.27 (30%) in RPBE. These are too few for a pass.", "A lower arrangement may exist. A fragment that is no step's reactant has seldom had such a start.", "Of 161 random states and tops on covered faces, a search twice as long from another seed found one lower by over 0.1 eV for 29 (18%), by 1.12 eV at most, and only a higher one for 25. It found one for 1 of the 2 that had none.", "In 14 random cases with no spin in the narrower cells, VASP's r²SCAN+rVV10 gave the saddles' heights over their two ends within 0.008 eV of this program's on average (1.0% of their mean size), and 0.04 eV at worst."], "outcome": "The top is a saddle that was converged on DFT's forces, with a negative curvature along its mode. DFT relaxations from its two sides gave the structures before and after it. Those could stop at 0.05 eV/Å, so either may be a shelf and no true minimum.", "top_above_the_reactants_eV": {"covered": {"rev-vdW-DF2": 0.43, "r²SCAN+rVV10": 0.51, "optB88-vdW": 0.61, "RPBE": 0.73, "range": "0.30 eV, 53% of their mean size (0.18 eV without RPBE)"}, "clean": {"rev-vdW-DF2": 0.48, "r²SCAN+rVV10": 0.54, "optB88-vdW": 0.52, "RPBE": 0.57}}, "top_above_the_free_molecule_eV": {"covered": {"rev-vdW-DF2": -2.48, "r²SCAN+rVV10": -2.8, "optB88-vdW": -2.19, "RPBE": 1.15, "range": "3.95 eV, 183% of their mean size (0.61 eV without RPBE)", "signs": "differ, but only by RPBE's"}, "clean": {"rev-vdW-DF2": -3.83, "r²SCAN+rVV10": -4.27, "optB88-vdW": -3.74, "RPBE": -0.37}}, "rise_of_the_top_from_the_clean_face_eV": {"rev-vdW-DF2": 1.35, "r²SCAN+rVV10": 1.46, "optB88-vdW": 1.55, "RPBE": 1.53, "range": "0.20 eV, 14% of their mean size (0.20 eV without RPBE)", "signs": "agree"}, "entrance": "PET-MAD pressed the molecule through the layer onto the slab and lifted it off in several ways, and DFT relaxed only the highest point of the lowest one or two, with the height of its centre held and springs that keep its bonds from stretching far, which can raise it. A point whose layer then moved by over 0.8 Å is passed over, so the easiest way in may be lower. It lay 3.6 Å from the slab, and at -0.96 eV against the free molecule in rev-vdW-DF2. So no clear barrier over the gas was seen, but the potential may hide one further in.", "rates": {"about": "By transition-state theory, at kT/h over the highest in free energy of the top and the two sides, with no tunnelling, diffusion or count of equivalent paths. Where two fragments meet, a constant is per site, and is to be multiplied by both coverages. The adsorbate's atoms vibrate harmonically on a rigid slab, with imaginary modes and those under 50 cm⁻¹ raised to that, which understates the entropy of what is loosely bound. They leave out the layer's own vibrations and the entropy of its arrangements. The products apart have no energy here, so no rise to them is counted.", "°C": [200, 300, 400], "forward": {"rev-vdW-DF2_zero_point_change_to_the_top_eV": -0.17, "rev-vdW-DF2_prefactor_over_the_top_at_300_°C_per_s": "2.1e+12", "log10_rate_constant_per_s": {"rev-vdW-DF2": [9.5, 10.0, 10.4], "r²SCAN+rVV10": [8.7, 9.3, 9.8], "optB88-vdW": [7.7, 8.5, 9.1], "RPBE": [6.4, 7.4, 8.2], "range": [3.1, 2.6, 2.2], "range_without_RPBE": [1.8, 1.5, 1.3]}}, "from_the_gas": {"about": "Of an ideal gas that is trapped at every collision, and then either leaves or takes this step, on 15 sites a nm². It assumes a free way to where the path begins, which may be a ready hole in the layer, so the real chance may be orders of magnitude lower.", "collisions_per_site_and_s_at_10_Pa": [4900.0, 4400.0, 4100.0], "log10_chance_per_collision_if_the_way_in_is_free": {"rev-vdW-DF2": [0.0, 0.0, 0.0], "r²SCAN+rVV10": [0.0, 0.0, 0.0], "optB88-vdW": [0.0, 0.0, 0.0], "RPBE": [-21.5, -19.4, -17.9], "range": [21.5, 19.4, 17.9], "range_without_RPBE": [0.0, 0.0, 0.0]}}}, "in_rev-vdW-DF2": {"apart": {"Mo(N(CH3)2)4*": "Mo to 3 Mo; N to 1 Mo (×3)", "H*": "H to 2 Mo"}, "along_the_path": {"before": {"eV_against_the_top_on_the_structures_mesh": -0.41, "parting_C20–H21_Å": 1.15, "bonded": "Mo to 4 Mo; N to 1 Mo (×3); C to 1 Mo"}, "top": {"eV_against_the_top_on_the_structures_mesh": 0.0, "parting_C20–H21_Å": 1.57, "bonded": "Mo to 4 Mo; N to 1 Mo (×3); H to 1 Mo; C to 1 Mo"}, "after": {"eV_against_the_top_on_the_structures_mesh": -0.27, "parting_C20–H21_Å": 2.26, "bonded": "Mo to 4 Mo; N to 1 Mo (×3); H to 1 Mo; C to 1 Mo"}}, "at_the_top": {"bonds_to_the_slab_Å": {"Mo1–Mo(s)": [2.58, 2.91, 2.93, 3.13], "N6–Mo(s)": [2.12], "H21–Mo(s)": [2.12], "N24–Mo(s)": [2.2], "N33–Mo(s)": [2.12], "C34–Mo(s)": [2.61]}, "own_bonds_Å": {"Mo1–N6": 2.28, "C2–N6": 1.47, "N6–C7": 1.47, "Mo1–N15": 2.05, "C11–N15": 1.45, "N15–C16": 1.46, "Mo1–C20": 2.26, "Mo1–H21": 1.81, "Mo1–N24": 2.17, "C20–N24": 1.42, "N24–C25": 1.47, "Mo1–N33": 2.32, "C29–N33": 1.47, "N33–C34": 1.46}, "bader_charge_e": -0.71, "bader_charges_e": {"Mo1": 1.29, "C2": 0.3, "N6": -1.09, "C7": 0.3, "C11": 0.35, "N15": -1.02, "C16": 0.33, "C20": 0.2, "N24": -1.12, "C25": 0.32, "C29": 0.3, "N33": -1.08, "C34": 0.25}, "work_function_eV": {"the_layer_alone": 5.09, "with_it": 3.8}, "wavenumbers_cm-1": "847i 61 73 76 94 109 118 136 140 157 164 175 177 192 193 208 225 230 242 249 257 259 270 281 293 311 316 323 329 337 381 385 440 460 465 500 517 522 523 663 896 898 902 922 929 998 1003 1017 1038 1043 1052 1054 1079 1091 1092 1095 1109 1113 1123 1128 1154 1172 1184 1187 1205 1325 1372 1373 1376 1392 1393 1401 1403 1407 1416 1418 1420 1422 1426 1431 1434 1439 1444 1450 1451 1455 1458 1651 2618 2812 2841 2848 2863 2865 2875 2886 2889 2891 2894 2895 2929 2936 2944 2955 2984 2999 3004 3029 3030 3048 3114", "to_the_nearest_spectators_Å": ["H21–H(l) 2.17", "H31–H(l) 2.25", "H22–H(l) 2.31"], "structure_Å": "Mo1 0.00 0.00 1.85; C2 -3.02 0.58 2.93; H3 -3.06 1.58 2.48; H4 -2.58 0.66 3.94; H5 -4.06 0.22 3.02; N6 -2.24 -0.35 2.09; C7 -2.60 -1.72 2.52; H8 -1.99 -2.47 2.00; H9 -2.47 -1.83 3.61; H10 -3.67 -1.92 2.30; C11 0.22 0.99 4.87; H12 -0.64 0.99 5.58; H13 0.25 1.97 4.40; H14 1.13 0.87 5.48; N15 0.10 -0.07 3.90; C16 -0.06 -1.33 4.62; H17 -0.24 -2.17 3.94; H18 -0.91 -1.27 5.33; H19 0.84 -1.56 5.23; C20 1.52 -1.68 1.94; H21 0.10 -1.71 1.26; H22 1.70 -2.54 1.28; H23 1.68 -1.93 2.99; N24 2.10 -0.45 1.53; C25 3.22 -0.03 2.39; H26 4.07 -0.72 2.25; H27 2.91 -0.04 3.45; H28 3.57 0.97 2.11; C29 -1.10 3.23 2.48; H30 -1.28 3.14 3.57; H31 -2.03 3.04 1.95; H32 -0.82 4.28 2.26; N33 -0.04 2.32 2.03; C34 1.24 2.94 2.33; H35 1.35 3.93 1.79; H36 1.38 3.22 3.40; H37 2.09 2.26 2.11; Mo(s) -0.34 -1.26 -0.77; Mo(s) 1.95 0.07 -0.60; Mo(s) -2.27 0.23 0.05; Mo(s) 0.06 1.78 -0.02; Mo(s) 2.47 3.14 0.04; H(l) -1.00 -2.99 -0.11; H(l) -2.75 3.73 -0.07; H(l) 3.01 -4.44 1.31"}}, "notes": ["In RPBE the reactant lies above the free molecule at this structure, so barriers and rates from that state mean little there."], "doubts": ["Some of these results are doubtful; see the notes after them."], "notes_on_the_results": {"doubts": ["In rev-vdW-DF2 1 of 4 starts of Mo(N(CH3)2)4* on the clean face didn't stay as they were. The lowest of those became Mo(N(CH3)2)2* + 2 N(CH3)2*, 1.67 eV below the given state, which may be short-lived."]}, "run_times": ["a search for a fragment's layers with the learned potential PET-MAD (139 atoms): 1,909 s on 16 vCPUs (AMD EPYC).", "anneals by molecular dynamics, and relaxations with a learned potential, and not DFT (117 atoms): 124 s on one shared H100.", "relaxations with a learned potential, and not DFT (117 atoms): 2 s on one shared H100.", "rev-vdW-DF2 relaxation of a slab in our DFT code, 4 runs (117 atoms): 101 to 269 s each on 16 vCPUs (AMD EPYC, Intel Xeon).", "rev-vdW-DF2 single point on a slab in our DFT code, with a search for lower electronic states, 4 runs (117 to 154 atoms): 110 to 1,369 s each on 16 vCPUs (AMD EPYC, Intel Xeon).", "a search for a fragment's poses with the learned potential PET-MAD (136 atoms): 3,778 s on 16 vCPUs (Intel Xeon).", "a search for a step's saddles with the learned potential PET-MAD, 3 runs (136 to 154 atoms): 771 to 3,407 s each on 16 vCPUs (AMD EPYC, Intel Xeon).", "a search for a fragment's poses among spectators with the learned potential PET-MAD (154 atoms): 1,483 s on 16 vCPUs (AMD EPYC).", "rev-vdW-DF2 search for a saddle and its ends in our DFT code, with the learned potential PET-MAD choosing the steps, 3 runs (154 atoms): 1,415 to 2,810 s each on 16 vCPUs (Intel Xeon).", "r²SCAN+rVV10 single point on a slab in our DFT code, with a search for lower electronic states, 2 runs (117 to 154 atoms): 411 to 476 s each on 16 vCPUs (AMD EPYC, Intel Xeon).", "optB88-vdW single point on a slab in our DFT code, with a search for lower electronic states, 2 runs (117 to 154 atoms): 76 to 147 s each on 16 vCPUs (AMD EPYC, Intel Xeon).", "RPBE single point on a slab in our DFT code, with a search for lower electronic states, 2 runs (117 to 154 atoms): 119 to 241 s each on 16 vCPUs (Intel Xeon).", "rev-vdW-DF2 force constants of an adsorbate by finite differences in our DFT code, 7 runs (154 atoms): 1,243 to 2,593 s each on 16 vCPUs (AMD EPYC, Intel Xeon)."]}